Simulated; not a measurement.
{"formula": "BaAg2GaAl", "space_group": "Imm2", "property": "plasma frequency and Fermi velocity", "method": {"name": "r²SCAN", "program": "The DFT code and BoltzTraP2 26.3.1", "known_error": "In our tests on 28 metals, its plasma frequencies missed the measured ones by 13% in the median and were mostly too high, most of all in the magnets Fe and FeSn, at 1.7 and 2.6 times the measured."}, "notes": ["BoltzTraP2 interpolated the bands from 278 irreducible k-points. The sums over the Fermi surface are at 300 K, without spin–orbit coupling. The plasma frequency is Drude's, unscreened. All electrons are taken to have one mean free path λ, which isn't calculated. Correlations that make electrons heavier are left out."], "values": {"plasma_frequency_eV": 4.26, "rms_fermi_velocity_1e5_m_per_s": 7.08, "resistivity_times_mean_free_path_1e-16_ohm_m2": 20.3, "lowest_plasma_frequency_eV": 4.01, "highest_plasma_frequency_eV": 4.48, "resistivity_times_mean_free_path_along_best_axis_1e-16_ohm_m2": 17.4, "resistivity_times_mean_free_path_along_worst_axis_1e-16_ohm_m2": 22.7}, "structure": {"cell": {"a": 4.587, "b": 4.664, "c": 11.045}, "sites": [["Ba", "2a", 0, 0, 0], ["Ag", "2a", 0, 0, 0.3804], ["Ag", "2b", 0, 0.5, 0.7372], ["Ga", "2a", 0, 0, 0.6271], ["Al", "2b", 0, 0.5, 0.2487]], "relaxed_in": "r²SCAN", "starting_structure": "a calculated one from the Alexandria database"}, "ground_state": {"method": "r²SCAN", "program": "dft", "energy_above_hull_meV_per_atom": 56, "magnetic_order": "none"}, "notes_on_the_results": {"notes": ["The plasma frequency is 4.48 eV along b, 4.29 along c and 4.01 along a, with a root mean square of 4.26. On their own k-mesh, these sums have 0.33 states per eV and atom at the Fermi level.", "The resistivity times λ is 17.4 × 10⁻¹⁶ Ω m² along b, 21.6 along a and 22.7 along c, with a harmonic mean of 20.3."]}, "run_times": {"this_property": ["r²SCAN single point with band energies, 3 runs (5 atoms, 432 k-points): from 25 s (bands at 110 k-points) to 40 s (bands at 278 k-points) on 4 vCPUs (AMD EPYC), summing to 95 s.", "BoltzTraP2, band interpolation and Boltzmann transport, 2 runs (5 atoms, 4 bands): 9 s (110 irreducible k-points) and 10 s (278 irreducible k-points) on 4 vCPUs (Intel Xeon).", "Together these used 7.6 vCPU-minutes."]}}